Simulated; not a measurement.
{"formula": "Bi2ZnTiO6", "space_group": "Amm2", "property": "relaxed structure and formation energy", "method": {"name": "r²SCAN", "program": "dft", "known_error": "On oxides and halides in our tests, it missed measured formation enthalpies by 0.07 eV per atom and volumes by 1% on average. Its competing phases and elements may have used any of our builds. Put on one zero, their energies agreed within 0.13 meV per atom in nine of ten, but about one magnetic run in fifty ended in another state."}, "notes": ["The values with spin–orbit coupling rest on a further run, with no atom moved. All the others leave it out. In our tests on four compounds of Pb, formation energies lay 0.12 eV per atom below measured enthalpies on average without the coupling, and 0.03 below with it.", "The hull is built from a list of measured and predicted phases of these elements, in the same method. Most of those were relaxed by a learned potential and then loosely by DFT, which in a few left the potential's cell as it was.", "In our tests the cohesive energies of 22 transition metals missed by 0.4 eV per atom on average, and a compound carries its elements' errors in proportion.", "Without spin–orbit coupling, which lowers free atoms of Tl, Pb, Bi and Po, the cohesive energy is too high.", "A label such as O1 counts that element's sites, in the structure's order.", "The relaxed crystal is itself among the listed phases, one from the Materials Project.", "With spin–orbit coupling a gap in r²SCAN is usually too narrow, so it needn't be nearer the real one than the gap without."], "structure": {"cell": {"a": 7.435, "b": 5.894, "c": 6.342}, "sites": [["Bi", "4c", 0.2314, 0, 0], ["Zn", "2a", 0, 0, 0.426], ["Ti", "2b", 0.5, 0, 0.4308], ["O", "4c", 0.2588, 0, 0.3328], ["O", "4d", 0, 0.2211, 0.0871], ["O", "4e", 0.5, 0.2475, 0.5985]], "relaxed_in": "r²SCAN", "before_relaxation": {"source": "a calculated one from the Materials Project", "space_group": "Amm2", "cell": {"a": 7.161, "b": 6.185, "c": 7.257}, "sites": [["Bi", "4c", 0.2388, 0, 0], ["Zn", "2a", 0, 0, 0.415], ["Ti", "2b", 0.5, 0, 0.4133], ["O", "4c", 0.2614, 0, 0.2982], ["O", "4d", 0, 0.2255, 0.0488], ["O", "4e", 0.5, 0.2378, 0.5565]]}}, "values": {"formation_energy_eV_per_atom": -1.94, "energy_above_hull_meV_per_atom": 53, "cohesive_energy_eV_per_atom": 4.72, "band_gap_eV": 3.19, "gap_is_direct": true, "least_direct_gap_eV": 3.19, "density_g_per_cm3": 7.49, "volume_Å3_per_atom": 13.9, "magnetic_order": "none", "formation_energy_with_spin_orbit_eV_per_atom": -1.853, "band_gap_with_spin_orbit_eV": 2.9, "least_direct_gap_with_spin_orbit_eV": 2.92, "dimensions_of_bonding": 3, "is_polar": true, "nearest_neighbours_Å": {"Ti–O": 1.81, "Zn–O": 1.94, "Bi–O": 2.12}, "neighbours": {"Bi": "5 O (1 at 2.12, 2 at 2.23 and 2 at 2.57 Å)", "Zn": "6 O (2 at 1.94, 2 at 2.01 and 2 at 2.51 Å) [ZnO₆ octahedron, uneven bonds, angles 62 to 116°]", "Ti": "6 O (2 at 1.81, 2 at 1.90 and 2 at 2.58 Å)", "O1": "1 Ti at 1.90 Å, 1 Zn at 2.01 Å and 1 Bi at 2.12 Å", "O2": "2 Zn at 1.94 and 2.51 Å and 2 Bi at 2.23 Å", "O3": "2 Ti at 1.81 and 2.58 Å and 2 Bi at 2.57 Å"}, "shortest_distances_of_other_pairs_Å": {"Bi–Zn": 3.2, "Bi–Ti": 3.38, "Bi–Bi": 3.44, "Zn–Ti": 3.72}, "lowest_mixture_of_other_formulas": [{"formula": "Bi4Ti3O12", "space_group": "Aea2", "share_of_atoms": 0.594, "formation_energy_eV_per_atom": -2.29, "structure_is_from": "the Materials Project"}, {"formula": "Bi12TiO20", "space_group": "I23", "share_of_atoms": 0.206, "formation_energy_eV_per_atom": -1.485, "structure_is_from": "the Materials Project"}, {"formula": "ZnO", "space_group": "P6_3mc", "share_of_atoms": 0.2, "formation_energy_eV_per_atom": -1.636, "structure_is_from": "the Materials Project"}], "energy_above_that_mixture_meV_per_atom": 53}, "notes_on_the_results": {"notes": ["DFT reaches this structure both by itself and after a learned potential has taken the relaxation's first steps. No distortion of lower symmetry was looked for, except any that an order of spins or orbitals brings, so the crystal may be unstable against one.", "Through its 5 O, Bi shares faces with 1 Zn and 1 Ti, edges with 2 Bi, and corners with 2 Zn and 2 Ti. Through its 6 O, Zn shares faces with 2 Bi, and corners with 4 Bi, 4 Zn (Zn–O–Zn 153°) and 2 Ti. Through its 6 O, Ti shares faces with 2 Bi, and corners with 4 Bi, 2 Zn and 4 Ti (Ti–O–Ti 161°).", "The formation energy is relative to rhombohedral Bi, hcp Zn, ω-Ti (lower in r²SCAN than its usual form) and O₂ molecules.", "Another structure of this formula, one from the Materials Project in space group Cm, lies 18 meV per atom below the crystal. That structure has a formation energy of −1.958 eV per atom and 13.9 Å³ per atom, and is listed with 10 atoms in its primitive cell. On its own mesh of k-points, that structure's gap is 1.7 eV in r²SCAN.", "No moments survive from a start with parallel spins.", "The band gap is direct, at the zone-boundary point k = (0, 0.5, 0.5). The valence bands are as high at a point near k = (0, 0.48, 0.38), to within 0.01 eV. Here k is in the reciprocal axes of the conventional cell.", "Without spin–orbit coupling, a wide gap in r²SCAN of an oxide of Bi is typically within about 10% of the measured edge of absorption."]}, "run_times": {"relaxation_and_ground_state": ["The learned potential PET-MAD, first guess at the structure, which DFT may not use (10 atoms): 12 s on 4 vCPUs (AMD EPYC).", "r²SCAN single point, 4 runs (10 atoms): from 7 s (48 k-points) to 14 s (300 k-points) on 4 vCPUs (AMD EPYC), summing to 42 s.", "r²SCAN relaxation, 3 runs (10 atoms): from 7 s (48 k-points, 2 steps) to 20 s (72 k-points, 7 steps) on 4 vCPUs (AMD EPYC), summing to 44 s.", "r²SCAN single point with band energies, 2 runs (10 atoms, 72 k-points): 9 s (bands at 30 k-points) and 23 s (bands at 102 k-points) on 4 vCPUs (AMD EPYC).", "r²SCAN+SOC single point with band energies (10 atoms, 48 k-points, bands at 13 k-points): 15 s on 4 vCPUs (AMD EPYC).", "r²SCAN+SOC single point with band energies (10 atoms, 48 k-points, with a search for the band edges over many further k-points): 16 s on 16 vCPUs (AMD EPYC).", "Together these used 14 vCPU-minutes."]}}